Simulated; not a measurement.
{"formula": "La2Cu2O2TeS", "space_group": "P4mm", "property": "infrared spectrum", "method": {"name": "r²SCAN, from the harmonic vibrations at Γ and the Born charges", "program": "dft", "known_error": "In our tests of r²SCAN on 200 measured infrared and Raman lines of 41 crystals, half of the frequencies were within 1.6% and nine in ten within 7%, soft ones worst, but no intensity was compared with a measurement."}, "notes": ["By symmetry, the optical modes are 2B1, seen in Raman spectra alone; and 5A1 + 7E, seen in both Raman and infrared spectra.", "Only a few kinds of bond are examined in naming a mode's motion, so it may also stretch others.", "The lines are at their harmonic, transverse frequencies. Stability away from Γ wasn't calculated. Intensities are areas, averaged over directions and for a mole of the formula as it's written. A relative one has the largest as 100, and is null where symmetry forbids the line. Brackets give the direction of the field that is absorbed. Only the main shares of the kinetic energy are given.", "The values leave out spin–orbit coupling.", "The remaining notes are on the crystal's structure and ground state.", "r²SCAN puts Cu's and Ag's filled d levels too high, so such a compound's gap is typically 0.6 to 1.1 eV too narrow, and can close.", "With spin–orbit coupling a gap in r²SCAN is usually too narrow, so it needn't be nearer the real one than the gap without."], "values": {"infrared_active_lines": 12, "strongest_line_cm-1": 300, "its_intensity_km_per_mol": 2682, "total_intensity_km_per_mol": 5657, "highest_polar_longitudinal_frequency_cm-1": 536, "lines": [{"frequency_cm-1": 38, "symmetry": "E (⊥ c)", "relative_intensity": 0, "raman_active": true, "kinetic_energy": "Cu 77%"}, {"frequency_cm-1": 62, "symmetry": "E (⊥ c)", "relative_intensity": 2, "raman_active": true, "kinetic_energy": "La 41%, Cu 41%"}, {"frequency_cm-1": 90, "symmetry": "A1 (∥ c)", "relative_intensity": 4, "raman_active": true, "kinetic_energy": "La 46%, Te 25%, Cu 24%"}, {"frequency_cm-1": 100, "symmetry": "B1", "relative_intensity": null, "raman_active": true, "kinetic_energy": "Cu 100%"}, {"frequency_cm-1": 109, "symmetry": "E (⊥ c)", "relative_intensity": 9, "raman_active": true, "kinetic_energy": "Cu 35%, Te 34%, La 28%"}, {"frequency_cm-1": 124, "symmetry": "E (⊥ c)", "relative_intensity": 4, "raman_active": true, "kinetic_energy": "La 74%, Te 17%"}, {"frequency_cm-1": 136, "symmetry": "A1 (∥ c)", "relative_intensity": 4, "raman_active": true, "kinetic_energy": "Cu 51%, Te 45%"}, {"frequency_cm-1": 191, "symmetry": "E (⊥ c)", "relative_intensity": 18, "raman_active": true, "kinetic_energy": "S 76%, Cu 18%", "motion": "stretches Cu–S"}, {"frequency_cm-1": 191, "symmetry": "A1 (∥ c)", "relative_intensity": 1, "raman_active": true, "kinetic_energy": "La 86%"}, {"frequency_cm-1": 230, "symmetry": "A1 (∥ c)", "relative_intensity": 8, "raman_active": true, "kinetic_energy": "S 77%", "motion": "stretches Cu–S"}, {"frequency_cm-1": 300, "symmetry": "B1", "relative_intensity": null, "raman_active": true, "kinetic_energy": "O 100%", "motion": "stretches La–O"}, {"frequency_cm-1": 300, "symmetry": "E (⊥ c)", "relative_intensity": 100, "raman_active": true, "kinetic_energy": "O 91%", "motion": "stretches La–O"}, {"frequency_cm-1": 431, "symmetry": "E (⊥ c)", "relative_intensity": 0, "raman_active": true, "kinetic_energy": "O 100%", "motion": "stretches La–O"}, {"frequency_cm-1": 440, "symmetry": "A1 (∥ c)", "relative_intensity": 62, "raman_active": true, "kinetic_energy": "O 90%", "motion": "stretches La–O"}]}, "structure": {"cell": {"a": 4.075, "c": 9.011}, "sites": [["La", "1a", 0, 0, 0], ["La", "1b", 0.5, 0.5, 0.2725], ["Cu", "2c", 0.5, 0, 0.6798], ["O", "2c", 0.5, 0, 0.1371], ["Te", "1a", 0, 0, 0.488], ["S", "1b", 0.5, 0.5, 0.8194]], "relaxed_in": "r²SCAN", "starting_structure": "a calculated one from the Open Quantum Materials Database"}, "ground_state": {"method": "r²SCAN", "program": "dft", "energy_above_hull_meV_per_atom": 25, "magnetic_order": "none"}, "notes_on_the_results": {"notes": ["The Born charges, as means over directions and each element's atoms, are 4.72 for La, 0.80 for Cu, −3.31 for O, −2.06 for Te and −2.35 for S. A line's dipole needn't follow from the mean Born charges, since their principal values run from 0.44 to 1.03 for Cu."]}, "run_times": {"this_property": ["r²SCAN DFPT Γ-point phonons, permittivity and Born charges with their ground state (8 atoms, 100 k-points, 324-point k-mesh for the density and further k-points of its own for the field's response): 37 s on 16 vCPUs (AMD EPYC)."]}}